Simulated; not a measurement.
{"formula": "Y4ZnPSe2", "space_group": "P2/m", "property": "orbital make-up of the electronic states", "method": {"name": "r²SCAN, with Löwdin's projections of the states", "program": "our DFT code", "known_error": "In our tests on 61 crystals, our DFT code and VASP agreed within 0.05 eV on a centre and 1 point on a share nine times in ten, but another choice of orbitals often changes a share by 10 to 60% of itself, and typically moves a centre by 0.1 eV, or by 0.3 for an early metal's d and 0.7 for a metal's p."}, "notes": ["Our DFT code projects the states on free atoms' orbitals, made orthogonal by Löwdin's method, and our own script averages over energy, so counts and shares are approximate.", "A shell's centre is the mean energy of the middle 80% of its filled states, over all its element's atoms, and its marks are the means around their 10% and 90% points. Its count includes its share of the bonds, so a formally empty shell has one too.", "In our tests against measurement (in arXiv:1505.05245 and arXiv:2007.11150), r²SCAN put the d states of Zn and Cd 1.6 to 3.2 eV too high.", "Energies are from the Fermi level, and states are counted down to −17 eV. A shell may have gaps between its marks, so its centre is a mean and needn't be a level. Weight in a distant band can pull a mark far out, and the centre too.", "Densities of states are of both spins, and are converged to about 5%, except beside narrow peaks and in dips. Those at the Fermi level are averaged over about 0.1 eV, so beside a steep edge they take in its tail.", "The rest of the states lies in shells that aren't named, such as most elements' outer s, or in no orbital, as between the atoms. Most metals' empty p shells aren't projected on, so their neighbours' counts and shares take in part of that weight.", "The d shell of Y is wide enough to take in part of the neighbours' states, so its weight in the filled states and at the Fermi level can be too high.", "These states are calculated without spin–orbit coupling, which would split Se 4p."], "structure": {"cell": {"a": 7.063, "b": 4.01, "c": 7.157, "beta": 108.75}, "sites": [["Y", "2m", 0.2593, 0, 0.766], ["Y", "2n", 0.2519, 0.5, 0.243], ["Zn", "1a", 0, 0, 0], ["P", "1e", 0.5, 0.5, 0], ["Se", "1f", 0, 0.5, 0.5], ["Se", "1g", 0.5, 0, 0.5]], "relaxed_in": "r²SCAN", "starting_structure": "a calculated one from the Alexandria database"}, "values": {"filled_shells": {"Y 4d": {"electrons_per_atom": 2.2, "centre_eV": -2.58, "lower_mark_eV": null, "upper_mark_eV": -0.2}, "Zn 3d": {"electrons_per_atom": 9.9, "centre_eV": -7.22, "lower_mark_eV": -7.3, "upper_mark_eV": -7.2}, "P 3p": {"electrons_per_atom": 4.0, "centre_eV": -2.98, "lower_mark_eV": -4.1, "upper_mark_eV": -2.4}, "Se 4p": {"electrons_per_atom": 4.6, "centre_eV": -4.45, "lower_mark_eV": -5.5, "upper_mark_eV": -3.4}}, "states_at_the_fermi_level_per_eV_per_atom": 0.57, "mean_states_per_eV_per_atom_in_ranges_from_the_fermi_level": {"−1.5 to 0 eV": 0.42, "−0.3 to 0 eV": 0.61, "0 to 0.3 eV": 0.41, "0 to 1.5 eV": 0.4}, "shares_at_the_fermi_level_percent": {"Y 4d": 74, "Se 4p": 5, "P 3p": 3, "the rest": 19}, "states_at_the_fermi_level_per_eV_per_atom_of_its_element": {"Y 4d": 0.84, "Zn 3d": 0.011, "P 3p": 0.12, "Se 4p": 0.1}}, "ground_state": {"method": "r²SCAN", "program": "our DFT code", "energy_above_hull_meV_per_atom": 69, "magnetic_order": "none"}, "notes_on_the_results": {"notes": ["Part of Y 4d lies far down, among the s bands, which pull its lower mark down to −7.9 eV, so that isn't given as a value.", "Within 1.5 eV of the Fermi level the density of states, per eV and atom and averaged over about 0.1 eV, is highest (0.74) at −0.70 eV. It stays above half of that from −0.93 to +0.18 eV. Unaveraged, it is under 0.002, as in a gap or a very light band, from about −1.82 to −1.42 eV."]}, "run_times": {"this_property": ["Our DFT code, r²SCAN single point with density of states (8 atoms, 324 k-points, 1,600-point k-mesh for the density of states): 37 s on 16 vCPUs (AMD EPYC)."]}}